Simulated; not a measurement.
{"formula": "Ca2Ir3PdSi4", "space_group": "P-4m2", "property": "Mössbauer parameters", "of": {"nucleus": "193Ir"}, "method": {"name": "r²SCAN", "program": "dft", "known_error": "These runs use's own PAW data, which differ from the ground state's."}, "notes": ["Spin–orbit coupling is left out, which can move the gradients at and beside Ir. In our tests it moved some heavy elements' by next to nothing, and Bi's in Bi₂Se₃ by over half."], "values": {"sites": {"Ir1": {"isomer_shift_mm_per_s": 0.2, "quadrupole_splitting_mm_per_s": 0.59, "Vzz_1e21_V_per_m2": 3.83, "asymmetry": 0, "Vzz_axis": "along c"}, "Ir2": {"isomer_shift_mm_per_s": 1.51, "quadrupole_splitting_mm_per_s": -1.37, "Vzz_1e21_V_per_m2": -8.77, "asymmetry": 0.31, "Vzz_axis": "along c (towards a neighbouring Si)"}}, "mean_isomer_shift_mm_per_s": 1.07}, "structure": {"cell": {"a": 4.117, "c": 9.951}, "sites": [["Ca", "2g", 0, 0.5, 0.2552], ["Ir", "1a", 0, 0, 0], ["Ir", "2g", 0, 0.5, 0.6281], ["Pd", "1b", 0.5, 0.5, 0], ["Si", "1c", 0.5, 0.5, 0.5], ["Si", "1d", 0, 0, 0.5], ["Si", "2g", 0, 0.5, 0.8683]], "relaxed_in": "r²SCAN", "starting_structure": "a calculated one from the Alexandria database"}, "ground_state": {"method": "r²SCAN", "program": "dft", "energy_above_hull_meV_per_atom": 63, "magnetic_order": "none"}, "notes_on_the_results": {"notes": ["The parameters are for atoms at rest. Velocities are for the γ ray of 73 keV. The splitting has the sign of eQVzz, for the ground level's tabulated quadrupole moment Q of +751 mb (Stone, IAEA, INDC(NDS)-0833, 2021). A site's number counts its element's sites in the structure's order.", "By Löwdin's projections in the DFT code, Ir1's d orbitals hold 8.14 electrons, and dxy + dx²−y² − (dxz + dyz)/2 − dz² is −0.17, with z along the axis of Vzz; Ir2's d orbitals hold 8.18 electrons, and dxy + dx²−y² − (dxz + dyz)/2 − dz² is +0.03, with z along the axis of Vzz. These counts move charge from anions to cations, so they compare only between sites with like neighbours, and to about 0.03 electron. A positive imbalance makes Vzz more positive, but uneven p orbitals, which aren't counted, often outweigh it.", "The isomer shift is against Ir metal, from the density at the nucleus by a straight line that is fitted to the measured shifts of 7 sites. So few sites make the known error itself unsure, and five of them are complex ions, which we calculated in salts of our own choice."]}, "run_times": {"this_property": ["r²SCAN single point with electric field gradients (10 atoms, 2,352 k-points): 96 s on 4 vCPUs (Intel Xeon).", "r²SCAN single point with electric field gradients on a coarser k-mesh as a check (10 atoms, 1,152 k-points): 70 s on 4 vCPUs (Intel Xeon).", "r²SCAN single point (10 atoms, 576 k-points): 29 s on 4 vCPUs (AMD EPYC).", "Together these used 13 vCPU-minutes."]}}